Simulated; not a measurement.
{"formula": "TlCuZrSeS2", "space_group": "Cmcm", "property": "effective masses", "method": {"name": "r²SCAN without spin–orbit coupling or phonons, as the bare bands' conductivity masses, averaged over each edge's carriers at 300 K", "program": "The DFT code and BoltzTraP2 26.3.1"}, "notes": ["A carrier's mass is the harmonic mean over directions.", "The distance to the next band is the least at one k-point, among the states within 0.1 eV of the edge.", "Spin–orbit coupling on its heavy atoms can change the masses markedly.", "Coordinates of k are in the reciprocal axes of the conventional cell.", "The remaining notes are on the crystal's structure and ground state.", "r²SCAN puts Cu's and Ag's filled d levels too high, so such a compound's gap is typically 0.6 to 1.1 eV too narrow, and can close."], "caution": "Some of these results are doubtful; see the notes after them.", "structure": {"cell": {"a": 3.766, "b": 14.552, "c": 10.05}, "sites": [["Tl", "4c", 0, 0.2427, 0.25], ["Cu", "4c", 0, 0.5355, 0.25], ["Zr", "4a", 0, 0, 0], ["Se", "4c", 0, 0.9279, 0.25], ["S", "8f", 0, 0.3836, 0.5566]], "relaxed_in": "r²SCAN", "starting_structure": "a calculated one from the Open Quantum Materials Database"}, "values": {"electron_mass_mₑ": 0.88, "electron_masses_by_direction_mₑ": {"along a": 0.33, "along c": 3.2, "along b": 10}, "electron_density_of_states_mass_mₑ": 1.8, "effective_density_of_conduction_states_at_300_K_per_cm3": 6.2e+19, "conduction_bottom_at": "Γ", "distance_to_the_next_conduction_band_eV": 0.0, "hole_mass_mₑ": 0.57, "hole_masses_by_direction_mₑ": {"along a": 0.27, "along c": 0.68, "along b": 28}, "hole_density_of_states_mass_mₑ": 1.2, "effective_density_of_valence_states_at_300_K_per_cm3": 3.3e+19, "valence_top_at": "zone-boundary point k = (0, 1, 0)", "distance_to_the_next_valence_band_eV": 0.33}, "ground_state": {"method": "r²SCAN", "program": "dft", "energy_above_hull_meV_per_atom": 15, "magnetic_order": "none"}, "notes_on_the_results": {"notes": ["The gap of these bands, 0.66 eV, is well under HSE06's with spin–orbit coupling, 1.19, so a light band's mass is probably too light."], "on_the_method": {"known_error": "These bands' gap is far from HSE06's, which our tests don't cover, and a light band's mass can then be off by a factor of two or more."}}, "run_times": {"this_property": ["r²SCAN single point with band energies (12 atoms, 96 k-points, bands at 48 k-points): 49 s on 4 vCPUs (Intel Xeon).", "r²SCAN single point with band energies, 5 runs (12 atoms, 96 k-points): from 20 s (bands at 157 k-points) to 30 s (bands at 320 k-points) on 16 vCPUs (Intel Xeon), summing to 2.0 min.", "BoltzTraP2, band interpolation and Boltzmann transport (12 atoms, 4 bands, 685 irreducible k-points): 14 s on 4 vCPUs (AMD EPYC).", "Together these used 36 vCPU-minutes."]}}